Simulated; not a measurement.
{"formula": "La2ZrS5", "space_group": "Pnma", "property": "relaxed structure and ground state", "method": {"name": "PBE+D3", "program": "dft", "in_general": "The crystal is relaxed with density functional theory in a plane-wave PAW code, using PBE+D3, with spin. That is PBE, a GGA functional, with the D3(BJ) correction for dispersion forces. DFT starts from a learned potential's guess (PET-MAD or PET-OMat) where that lies near the starting structure, and from the starting structure too where the guess goes far. A few collinear magnetic orders are tried wherever a moment survives, and the relaxation keeps the starting symmetry unless such an order lowers it. All this is at 0 K, for perfectly ordered crystals, without zero-point energy, spin–orbit coupling or a Hubbard U."}, "values": {"volume_Å3_per_atom": 21.27, "density_g_per_cm3": 5.16, "formation_energy_eV_per_atom": -2.121, "band_gap_eV": 1.08, "least_direct_gap_eV": 1.08, "magnetic_order": "none"}, "structure": {"cell": {"a": 11.339, "b": 8.196, "c": 7.326}, "sites": [["La", "8d", 0.1709, 0.0021, 0.0629], ["Zr", "4c", 0.0111, 0.25, 0.5735], ["S", "4c", 0.0043, 0.25, 0.9431], ["S", "4c", 0.1947, 0.25, 0.3616], ["S", "4c", 0.2905, 0.25, 0.8428], ["S", "8d", 0.0714, 0.5361, 0.6801]], "relaxed_in": "PBE+D3", "starting_structure": "a measured one from the Crystallography Open Database", "before_relaxation": {"space_group": "Pnma", "cell": {"a": 11.478, "b": 8.201, "c": 7.38}, "sites": [["La", "8d", 0.1712, 0.0018, 0.0584], ["Zr", "4c", 0.01, 0.25, 0.5709], ["S", "4c", 0.0044, 0.25, 0.9423], ["S", "4c", 0.1931, 0.25, 0.3594], ["S", "4c", 0.2915, 0.25, 0.84], ["S", "8d", 0.0736, 0.5347, 0.6777]]}}, "measured": ["Measured at 100 K: a = 11.478 Å, b = 8.201 Å and c = 7.380 Å (Raw and Ibers, Acta Crystallographica E, 2011; COD 2232987). The relaxed volume is 2.0% smaller. In the measured cell, the relaxed fractional coordinates put every atom within 0.04 Å of its measured place."], "notes_on_the_results": {"notes": ["Relaxed La₂ZrS₅: space group Pnma, 32 atoms in the primitive cell, 21.27 Å³ per atom, 5.16 g/cm³", "Neighbours: La has 9 S at 2.87 to 3.34 Å. Zr has 7 S at 2.56 to 2.72 Å. S1 has 1 Zr at 2.71 Å and 4 La (2 at 2.87 and 2 at 2.91 Å). S2 has 1 Zr at 2.60 Å and 4 La (2 at 2.96 and 2 at 3.00 Å). S3 has 1 Zr at 2.58 Å and 4 La (2 at 2.93 and 2 at 2.94 Å). S4 has 2 Zr at 2.56 and 2.72 Å (107° apart) and 3 La (1 at 3.04, 1 at 3.06 and 1 at 3.34 Å). The shortest La–Zr distance is 3.95 Å and La–La 3.98 Å.", "Formation energy: −2.121 eV per atom, from double hcp La (space group P6_3/mmc), hcp Zr (space group P6_3/mmc) and orthorhombic S₈ (space group Fddd).", "Magnetism: no moments survive from a start with parallel spins.", "Band gap (PBE+D3): 1.08 eV, direct, at Γ."]}, "run_times": {"this_calculation": ["The learned potential PET-MAD, first guess at the structure, which DFT may not use (32 atoms): 15 s on 4 vCPUs (AMD EPYC).", "PBE+D3 single point (32 atoms, 18 k-points, spin-polarised): 58 s on 4 vCPUs (AMD EPYC).", "PBE+D3 single point (32 atoms, 72 k-points): 9 s on 16 vCPUs (AMD EPYC).", "PBE+D3 relaxation (32 atoms, 18 k-points, 6 steps): 15 s on 16 vCPUs (AMD EPYC).", "PBE+D3 single point with band energies (32 atoms, 18 k-points, bands at 60 k-points): 21 s on 16 vCPUs (AMD EPYC).", "PBE+D3 single point with band energies (32 atoms, 18 k-points, bands at 5 k-points): 29 s on 4 vCPUs (AMD EPYC).", "s-dftd3, D3 dispersion energies at several volumes (32 atoms): 1 s on 4 vCPUs (AMD EPYC).", "Together these used 19 vCPU-minutes."]}}